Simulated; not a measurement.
{"title": "Selective deposition: binding and first reactions of MoO₂Cl₂ [dichlorodioxomolybdenum] on Ru(0001), with a quarter layer of O in hcp hollows (2×2)", "notation": "A star marks what is bound to the surface.", "series": [{"series": "Selective deposition: MoO₂Cl₂ [dichlorodioxomolybdenum] on each surface", "what_changes": "the surface"}, {"series": "Selective deposition: each precursor on Ru(0001), with a quarter layer of O in hcp hollows (2×2)", "what_changes": "the precursor"}], "method": {"slab": "The slab was cut from the bulk crystal, with 4 atomic layers. The lowest 2 are held at the bulk's places. For this record DFT relaxed all but the 32 held atoms of the slab's 68 (Ru₆₄O₄), in a periodic cell of 10.79 by 10.79 Å at 120° (1.01 nm²) that is 25 Å high.", "dft": "Plane-wave PAW DFT, with a cutoff of 540 eV (around which the plane waves fade out), a 3×3 mesh of k-points shifted from Γ by 0.5 and 0.5 of a step, Gaussian smearing of 0.2 eV and a dipole correction. Each gas is one molecule in a box, at the same cutoff. Structures were converged on r²SCAN+rVV10's own forces, to 0.03 eV/Å unless a doubt says otherwise, by our optimiser, in which a learned potential only chooses the next point. Each energy is then a single point with a search for lower electronic states, magnetic ones included. The values in optB88-vdW, rev-vdW-DF2 and RPBE are such single points on r²SCAN+rVV10's structures, and not those methods' own minima or saddles. RPBE has no dispersion term, so can put a state that dispersion binds, as it does a large adsorbed molecule, far too high.", "search_for_poses": "Poses of the whole molecule were proposed by the learned potential PET-MAD-S 1.6.0 and another learned potential, from 208 starts and by brief heating. DFT relaxed 7 of the lowest. The bound state is the lowest that stayed whole, of those and of the reactions' own starts, and a lower one may exist.", "search_for_reactions": "The sorts of reaction were chosen by rule, from the molecule's groups and the face's sites. Each was searched with the potential PET-MAD (PET-MAD-S 1.6, learned from r²SCAN without spin), with D3(BJ) added, from many docked starts at a few sites of each kind and from the lowest poses, by climbing from half-made bonds and by driving them. DFT followed the likeliest paths of the likeliest sorts, going by their tops and by how firmly their products are held. A product is its own path's, and a lower one may lie at another site. A saddle has a negative curvature in DFT, and was followed down on both sides. No barrier was searched for between the gas, the bound state and a path's own start. A lower path, or another reaction altogether, may exist.", "warnings": "The optimiser's points go through the program's interface for dynamics, which can warn of a trajectory's energy whenever the search jumps to an unrelated structure. A real change of electronic state at a given structure shows against its single point, and is then listed as a doubt.", "states": "All of these are r²SCAN+rVV10's, unless a key names another method. An atom's number is its place in the cell, and a bonded neighbour is any atom within about 1.3 times the sum of the covalent radii, which at a saddle can be a mere contact. Energies count from the surface before the step, with any arriving gas far away. An imaginary wavenumber is from DFT's curvature along a direction that the optimiser's model gave, so its size is a lower limit. Atoms' moments are Hirshfeld's. Where a molecule has no bound empty level, its LUMO is a state of its box. A d band's centre is taken from 10 eV below the Fermi level to 5 eV above. The dipole is the whole cell's, and is positive where its positive end is on top. Positions are those of the molecule and the atoms that hold it, with the vacuum along +z."}, "known_errors": ["This method's transition states missed our check against measurements: r²SCAN+rVV10 put 18 of 19, mostly of small molecules on silicon and metals, lower against the gas than experiments do, and was off by 0.38 eV on average (76% of their mean size, or 3.7 decades in a rate at 250 °C), and rev-vdW-DF2 by 0.30 eV (59%). A second check judged r²SCAN+rVV10's mean errors by pass marks that we fixed beforehand. Its measurements are mostly of small molecules, and its desorptions mostly of weakly bound ones, near 200 K. The 55 free-energy barriers to desorption from metals were 22% off, mostly too high, which passes, but is no better than guessing one value for all (rev-vdW-DF2 was 30% off, mostly too low, and misses). Without Au and Ag r²SCAN+rVV10's error is 32%, which would miss. The 31 on bare oxides and graphite were 18% off, which passes (rev-vdW-DF2 was 29% off, and misses). The 20 prefactors of desorption were 1.5 decades off, mostly too high, which only just passes, but is no better than guessing one value for all. The 16 free-energy barriers to a first reaction on metals were 26% off, mostly too low, which misses (rev-vdW-DF2 was 26% off, mostly too low, and misses). The 14 free-energy barriers to a layer's decomposition on metals were 51% off, mostly too high, which misses, and is no better than guessing one value for all (rev-vdW-DF2 was 50% off, and misses). The worst was four times too high, in a perfect layer that left its fragments no free site, and 3 more layers gave no value. The 10 chances that a precursor reacts at a collision were 4.2 decades off, too high in 8, which misses, and is no better than guessing one value for all (rev-vdW-DF2 was 4.0 decades off, too high in 8, and misses). About half of those references are our estimates from the dose that saturates a face, whereas the calculation is for its best site. The 12 chances that H₂ or CH₄ reacts at a collision with a metal were 1.6 decades off, too high in 12, which passes (rev-vdW-DF2 was 1.0 decades off, too high in 10, and passes). The 43 full layers' densities were 27% off, which misses. On metals the outcome was right for 42 of 43 molecules that react on heating, and 18 of 27 that leave whole, which misses. Another 5 of its slowest cases hadn't ended. No rate was checked for a precursor of Mo, Ru or Hf, on a native oxide, or for any precursor on a layer.", "In r²SCAN+rVV10, 39 bound states moved by 0.02 eV on average (1% of the binding), and by 0.2 eV at most. The tops of 34 fastest reactions moved by 0.11 eV (11% of the barrier): four were lower by 0.1 to 0.5 eV, and three were higher, the worst by 0.8 and 1.2 eV. Once a slower reaction's top fell by 0.5 eV, which made it the fastest. Both searches share their potentials and their rules for sites, so they can miss the same path.", "Outside the rates, energies are electronic ones, extrapolated to no smearing, with no zero-point, thermal or entropy terms and no spin–orbit coupling. They hold for this slab and coverage, and the slab's size wasn't varied for this case.", "The face is one ideal slab, without steps, defects or impurities other than any that its description names, and it carries one such molecule in each cell.", "These are calculated steps on ideal slabs, and no forecast of whether or where a film grows, even where the methods agree. A rule that we built on such steps called 22 of 50 published cases of selective deposition rightly (44%), where always saying “no selectivity” gets 25."], "binding": {"value": {"quantity": "adsorption energy, which is negative where it binds. With its sign turned it's the barrier to desorption, if none lies in the way of adsorption", "eV": {"r²SCAN+rVV10": -2.5, "optB88-vdW": -2.01, "rev-vdW-DF2": -1.97, "RPBE": -0.09}, "agreement": "The slab's 3 methods with dispersion agree on the sign, and span 0.53 eV, or 21% of r²SCAN+rVV10's value. RPBE, without dispersion, has the same sign as r²SCAN+rVV10."}, "relaxed_poses_above_the_lowest_in_r²SCAN+rVV10_eV": "0.00 (it reacted), 0.00 (it reacted), 0.04 (it reacted), 0.12 (it reacted), 0.29, 0.30, 0.56. These are the relaxations' own energies, before any search for a lower magnetic state.", "held_by": "1 bond between its Mo and the face's O, 1 bond between its Mo and the face's Ru, 2 bonds between its Cl and the face's Ru and 2 bonds between its O and the face's Ru", "shortest_distances_Å": {"its Mo to the face's O": 2.01, "its Mo to the face's Ru": 2.77, "its Cl to the face's Ru": 2.43}, "its_most_stretched_bond": "Mo–O, by 14%", "states": {"the surface alone": {"bonded_neighbours_Å": {"Ru52": "O66 2.00, 9 Ru at 2.54 to 2.86", "O66": "Ru51 2.00, Ru63 2.00, Ru52 2.00"}, "bader_charges_e": {"Ru52": 0.24, "O66": -0.93}, "work_function_eV": 5.29, "d_band_centres_from_the_fermi_level_eV": {"Ru52": -1.88}, "dipole_e_Å": -0.09}, "the free molecule": {"bonded_neighbours_Å": {"Mo69": "O71 1.68, O70 1.68, Cl73 2.25, Cl72 2.25"}, "bader_charges_e": {"Mo69": 2.46}, "homo_lumo_gap_eV": {"r²SCAN+rVV10": 4.18}}, "the bound molecule": {"bonded_neighbours_Å": {"Ru52": "O66 2.11, 9 Ru at 2.50 to 2.70, Mo69 2.77", "O66": "Mo69 2.01, Ru52 2.11, Ru63 2.19, Ru51 2.19", "Mo69": "O71 1.67, O70 1.91, O66 2.01, Cl73 2.48, Cl72 2.48, Ru52 2.77"}, "bader_charges_e": {"Ru52": 0.11, "O66": -1.05, "Mo69": 2.28, "sum over the atoms from the gas": -0.5}, "moments_muB": {"cell": 0.67, "Ru52": 0.0, "O66": 0.01, "Mo69": 0.7}, "work_function_eV": 5.71, "dipole_e_Å": -0.33}}, "vibrations": {"method": "r²SCAN+rVV10, harmonic, with imaginary wavenumbers written as negative", "moving_atoms": "Cl2MoO3", "zero_point_energy_less_the_reactants_eV": -0.01, "wavenumbers_per_cm": [998, 534, 462, 408, 366, 329, 293, 259, 249, 246, 235, 183, 140, 126, 118, 107, 72, 68]}, "positions_Å": "Ru49 1.44 0.74 12.39; Ru51 4.09 -3.92 12.37; Ru52 2.69 -1.61 12.17; Ru53 3.95 0.74 12.39; Ru56 5.37 -1.56 12.31; Ru63 1.30 -3.92 12.37; Ru64 0.02 -1.56 12.31; O66 2.69 -2.98 13.77; Mo69 2.69 -1.33 14.92; O70 2.69 0.41 14.12; O71 2.69 -1.44 16.59; Cl72 5.16 -1.48 14.73; Cl73 0.23 -1.48 14.73"}, "reactions": [{"sort": "scission of its Mo–Cl bond", "equation": "MoO₂Cl₂ → MoO₂Cl* + Cl*", "reacting_bonds": {"where_the_path's_search_began": "with only the ligand brought to a Ru atom bonded to nine Ru", "bonds_to_break": ["Mo69–Cl72"], "pairs_that_the_search_drew_together": ["Cl72–Ru64"]}, "outcome": "No barrier was found along this path. DFT followed it downhill to the reacted state. It starts 0.42 eV below the reactants apart, with the gas's nearest atom 3.2 Å from one of the surface's. The product has a lower form, which a learned potential found and DFT relaxed, and the way to it wasn't calculated. The reaction energy is that form's.", "values": [{"quantity": "reaction energy with all the products on the surface, from the reactants apart", "eV": {"r²SCAN+rVV10": -3.06, "optB88-vdW": -2.61, "rev-vdW-DF2": -2.6, "RPBE": -1.06}, "agreement": "The slab's 3 methods with dispersion agree on the sign, and span 0.46 eV, or 15% of r²SCAN+rVV10's value. RPBE, without dispersion, has the same sign as r²SCAN+rVV10."}], "states": [{"state": "the path's start", "is": "no minimum, but the point from which DFT's free relaxation began, as the potential's search placed it", "energy_eV": -0.42, "lengths_Å": {"Mo69–Cl72": 2.25, "Cl72–Ru64": 3.99}}, {"state": "the path's end", "is": "a minimum", "energy_eV": -2.56, "lengths_Å": {"Mo69–Cl72": 3.51, "Cl72–Ru64": 2.31}, "bonded_neighbours_Å": {"Ru64": "Cl72 2.31, 9 Ru at 2.57 to 2.72", "Mo69": "O71 1.76, O70 1.77, O68 2.13, Cl73 2.27, Ru60 2.51, Ru56 2.90, Ru57 3.03", "Cl72": "Ru64 2.31"}, "bader_charges_e": {"Ru64": 0.18, "Mo69": 2.2, "Cl72": -0.49, "sum over the atoms from the gas": -0.55}, "work_function_eV": 5.82, "dipole_e_Å": -0.39, "other_bonds_since_the_reactants": "Ru56–Mo69, Ru56–O70, Ru57–Mo69, Ru57–O71, Ru60–Mo69 and O68–Mo69 formed"}, {"state": "the settled product", "bonded_neighbours_Å": {"Ru64": "Cl72 2.48, 9 Ru at 2.56 to 2.74", "Mo69": "O71 1.76, O70 1.76, O68 1.76, Cl73 2.26, Ru56 3.13, Ru60 3.15, Ru55 3.16", "Cl72": "Ru59 2.45, Ru64 2.48, Ru63 2.53"}, "bader_charges_e": {"Ru64": 0.11, "Mo69": 2.48, "Cl72": -0.45}, "work_function_eV": 5.16, "dipole_e_Å": -0.03}], "positions_Å": {"the settled product": "Ru55 1.33 5.40 12.35; Ru56 -0.01 7.79 12.31; Ru59 4.07 5.42 12.30; Ru60 2.71 7.85 12.33; Ru63 6.67 5.40 12.41; Ru64 5.37 7.76 12.29; O68 1.40 5.38 14.45; Mo69 1.32 7.04 15.04; O70 -0.12 7.81 14.39; O71 2.71 7.94 14.44; Cl72 5.23 6.29 14.28; Cl73 1.29 7.07 17.30"}}, {"sort": "scission of its Mo–O bond", "equation": "MoO₂Cl₂ → MoOCl₂* + O*", "reacting_bonds": {"where_the_path's_search_began": "with the molecule's Mo brought to a Ru atom bonded to one O and nine Ru, and its O to a Ru atom bonded to one O and nine Ru", "bonds_to_break": ["Mo69–O71"], "pairs_that_the_search_drew_together": ["Mo69–Ru52", "O71–Ru53"]}, "outcome": "One saddle was found on the path.", "doubts": ["Some of these results are doubtful; see the notes after them."], "values": [{"quantity": "barrier, from the bound molecule to the highest saddle", "eV": {"r²SCAN+rVV10": 0.64, "optB88-vdW": 0.62, "rev-vdW-DF2": 0.55, "RPBE": 0.52}, "agreement": "The slab's 3 methods with dispersion span 0.09 eV, or 14% of r²SCAN+rVV10's value."}, {"quantity": "energy of the highest saddle, from the reactants apart", "eV": {"r²SCAN+rVV10": -1.86, "optB88-vdW": -1.39, "rev-vdW-DF2": -1.42, "RPBE": 0.43}, "agreement": "The slab's 3 methods with dispersion agree on the sign, and span 0.47 eV, or 25% of r²SCAN+rVV10's value. RPBE, without dispersion, has the opposite sign to r²SCAN+rVV10."}, {"quantity": "reaction energy with all the products on the surface, from the reactants apart", "eV": {"r²SCAN+rVV10": -1.99, "optB88-vdW": -1.56, "rev-vdW-DF2": -1.58, "RPBE": 0.18}, "agreement": "The slab's 3 methods with dispersion agree on the sign, and span 0.43 eV, or 22% of r²SCAN+rVV10's value. RPBE, without dispersion, has the opposite sign to r²SCAN+rVV10."}], "states": [{"state": "the saddle", "is": "a saddle", "energy_eV": -1.86, "lengths_Å": {"Mo69–O71": 2.69, "Mo69–Ru52": 3.14, "O71–Ru53": 2.03}, "imaginary_wavenumber_per_cm": 42, "bonded_neighbours_Å": {"Ru52": "O66 2.00, 9 Ru at 2.60 to 2.86, Mo69 3.14", "Ru53": "O71 2.03, O67 2.09, Mo69 2.52, 9 Ru at 2.56 to 2.82", "Mo69": "O70 1.69, O67 2.16, Cl73 2.29, Cl72 2.31, Ru53 2.52, Ru56 2.72, Ru52 3.14", "O71": "Ru54 1.98, Ru53 2.03, Ru49 2.04"}, "bader_charges_e": {"Ru52": 0.34, "Ru53": 0.32, "Mo69": 1.97, "O71": -0.89, "sum over the atoms from the gas": -0.65}, "work_function_eV": 5.67, "dipole_e_Å": -0.3, "other_bonds_since_the_reactants": "Ru49–O71, Ru54–O71, Ru56–Mo69, Ru56–Cl72 and O67–Mo69 formed"}, {"state": "the path's end", "is": "a minimum", "energy_eV": -1.99, "lengths_Å": {"Mo69–O71": 3.13, "Mo69–Ru52": 3.57, "O71–Ru53": 2.01}, "bonded_neighbours_Å": {"Ru52": "O66 1.98, 9 Ru at 2.57 to 2.83", "Ru53": "O71 2.01, O67 2.09, 9 Ru at 2.61 to 2.84, Mo69 2.62", "Mo69": "O70 1.66, O67 2.05, Cl73 2.30, Cl72 2.34, Ru53 2.62, Ru56 2.69, Ru57 3.12", "O71": "Ru54 1.94, Ru53 2.01, Ru49 2.01"}, "bader_charges_e": {"Ru52": 0.28, "Ru53": 0.34, "Mo69": 2.0, "O71": -0.85, "sum over the atoms from the gas": -0.56}, "work_function_eV": 5.75, "dipole_e_Å": -0.34, "other_bonds_since_the_reactants": "Ru49–O71, Ru53–Mo69, Ru54–O71, Ru56–Mo69, Ru56–Cl72, Ru57–Mo69 and O67–Mo69 formed"}], "notes_on_the_results": {"doubts": ["At the path's start Mo69–O71 parted already. No saddle was located for that, and one may lie higher."]}}], "rates": {"about": "Rates are by transition-state theory, from each named method's energies on r²SCAN+rVV10's structures, with a value for each temperature. The spread is the range of the methods' logarithms. rev-vdW-DF2 and optB88-vdW are close kin, so their agreement shows little. Gases are ideal, with their translation, rigid rotation, symmetry number and spin. Calculated vibrations are r²SCAN+rVV10's harmonic ones, of the whole molecule and of the surface's light atoms that it engages. A small imaginary one counts as real, and any under 50 cm⁻¹ is raised to that. Estimated vibrations come from a rule of ours, which turns a gas's rigid motions into soft vibrations and is fitted to calculated ones, so their prefactors are only typical ones. On 919 calculated states, most of them outside that fit, it misses the free energy's thermal part by 12% on average (about 13-fold in a rate at 280 °C), and by far more with bulky ligands, so it's shifted to match a like calculated state where there is one. Every site is taken to cover 0.2 nm², to match the calculated one, to ignore its neighbours and to trap each molecule that strikes it while it's empty. Desorption follows from that by detailed balance. “At once” marks a constant over kT/h, about 10¹³ s⁻¹, where this theory fails and no spread is given. A reaction's rate is how fast an unreacted site is converted for good, if that were its only reaction. A product can fall back until its by-product leaves, or until a further step uses it up, which is assumed to take a second. Only the time that a site spends unreacted is counted, so a rate can exceed that step's. A reaction with no barrier, whose product lies below the bound molecule, is taken straight from the gas, with no wait as that molecule, so its rate is an upper limit. The rate includes the wait for a molecule, so it can't exceed the collisions, and methods that all reach that limit may still differ on the barrier. Tunnelling, other conformers and a weakly bound molecule's free gliding are left out, so the spread isn't the whole error. These are single steps on an ideal face, and not rates of growth.", "celsius": [150, 250, 350, 450], "gas_pressure_Pa": 10, "log10_collisions_with_a_site_per_second": [4.3, 4.2, 4.2, 4.1], "the_whole_molecule": {"vibrations": "calculated", "entropy_of_adsorption_J_per_mol_K_at_250_C_and_1_bar": -188, "desorption": {"log10_prefactor_per_second_at_250_C": 17.8, "arrhenius_activation_energy_eV_at_250_C": {"r²SCAN+rVV10": 2.41, "rev-vdW-DF2": 1.89, "optB88-vdW": 1.93}, "log10_rate_constant_per_second": {"r²SCAN+rVV10": [-11.0, -5.5, -1.7, 0.9], "rev-vdW-DF2": [-4.7, -0.4, 2.5, 4.6], "optB88-vdW": [-5.2, -0.7, 2.2, 4.3], "spread": [6.3, 5.1, 4.2, 3.7]}}, "log10_share_of_sites_taken_if_it_did_not_react": {"r²SCAN+rVV10": [0.0, 0.0, 0.0, 0.0], "rev-vdW-DF2": [0.0, 0.0, 0.0, -0.6], "optB88-vdW": [0.0, 0.0, 0.0, -0.4], "spread": [0.0, 0.0, 0.0, 0.6]}}, "reactions": [{"equation": "MoO₂Cl₂ → MoO₂Cl* + Cl*", "note": "No barrier was found on the path to its product, so its rate is an upper limit.", "vibrations": "calculated", "log10_chance_that_a_colliding_molecule_reacts_before_it_leaves": {"r²SCAN+rVV10": [0.0, 0.0, 0.0, 0.0], "rev-vdW-DF2": [0.0, 0.0, 0.0, -0.3], "optB88-vdW": [0.0, 0.0, 0.0, -0.2], "spread": [0.0, 0.0, 0.0, 0.3]}, "log10_rate_per_site_per_second_if_it_were_the_only_reaction": {"r²SCAN+rVV10": [4.3, 4.2, 4.2, 4.1], "rev-vdW-DF2": [4.3, 4.2, 4.2, 3.9], "optB88-vdW": [4.3, 4.2, 4.2, 3.9], "spread": [0.0, 0.0, 0.0, 0.2]}}, {"equation": "MoO₂Cl₂ → MoOCl₂* + O*", "note": "By r²SCAN+rVV10 at 150 °C its product mostly falls back, so its rate rests on the assumed further step, and would be higher if that is quicker.", "vibrations": "calculated and estimated", "over_its_transition_state_from_the_bound_molecule": {"log10_prefactor_per_second_at_250_C": 13.5, "log10_rate_constant_per_second": {"r²SCAN+rVV10": [5.2, 6.7, 7.8, 8.6], "rev-vdW-DF2": [6.2, 7.6, 8.6, 9.3], "optB88-vdW": [5.4, 6.9, 8.0, 8.7], "spread": [1.0, 0.9, 0.8, 0.7]}}, "log10_rate_per_site_per_second_if_it_were_the_only_reaction": {"r²SCAN+rVV10": [-5.9, -4.7, -3.9, -3.3], "rev-vdW-DF2": [-4.5, -3.5, -2.9, -3.1], "optB88-vdW": [-5.2, -4.2, -3.4, -3.3], "spread": [1.4, 1.2, 1.0, 0.2]}}]}, "run_times": ["placing of the adsorbate's starts, by geometry alone: 3 s on 4 vCPUs (AMD EPYC).", "relaxations with a learned potential, and not DFT, 2 runs (73 atoms): 2 to 21 s each on one shared H100.", "anneals by molecular dynamics, and relaxations with a learned potential, and not DFT, 3 runs (73 atoms): 35 to 66 s each on one shared H100.", "search for poses with the learned potential PET-MAD-S 1.6.0 and D3 (73 atoms): 778 s on 16 vCPUs (AMD EPYC).", "r²SCAN+rVV10 relaxation, with the learned potential PET-MAD choosing the steps, 12 runs (68 to 73 atoms): 110 to 2,535 s each on 16 vCPUs (AMD EPYC, Intel Xeon).", "r²SCAN+rVV10 single point, with a search for lower electronic states, 11 runs (68 to 73 atoms): 654 to 2,129 s each on 16 vCPUs (AMD EPYC, Intel Xeon).", "r²SCAN+rVV10 relaxation of a molecule in the DFT code, with the learned potential PET-MAD choosing the steps (5 atoms): 22 s on 8 vCPUs (AMD EPYC).", "r²SCAN+rVV10 single point of a molecule in the DFT code, with a search for lower electronic states (5 atoms): 33 s on 8 vCPUs (AMD EPYC).", "r²SCAN+rVV10 relaxation, with the learned potential PET-MAD choosing the steps (73 atoms): 3,594 s on 32 vCPUs (Intel Xeon).", "r²SCAN+rVV10 single point, with a search for lower electronic states (73 atoms): 1,880 s on 32 vCPUs (Intel Xeon).", "search for the step's paths with the learned potential PET-MAD and D3(BJ), 2 runs (73 atoms): 2,033 to 2,094 s each on 16 vCPUs (Intel Xeon).", "r²SCAN+rVV10 search for saddles and their ends in the DFT code, with the learned potential PET-MAD choosing the steps, 2 runs (73 atoms): 3,305 to 5,820 s each on 32 vCPUs (Intel Xeon).", "rev-vdW-DF2 single point, with a search for lower electronic states, 3 runs (68 to 73 atoms): 377 to 574 s each on 16 vCPUs (AMD EPYC, Intel Xeon).", "optB88-vdW single point, with a search for lower electronic states, 3 runs (68 to 73 atoms): 350 to 571 s each on 16 vCPUs (AMD EPYC, Intel Xeon).", "RPBE single point, with a search for lower electronic states, 3 runs (68 to 73 atoms): 355 to 417 s each on 16 vCPUs (AMD EPYC, Intel Xeon).", "rev-vdW-DF2 single point of a molecule in the DFT code, with a search for lower electronic states (5 atoms): 16 s on 8 vCPUs (AMD EPYC).", "optB88-vdW single point of a molecule in the DFT code, with a search for lower electronic states (5 atoms): 15 s on 8 vCPUs (AMD EPYC).", "RPBE single point of a molecule in the DFT code, with a search for lower electronic states (5 atoms): 9 s on 8 vCPUs (AMD EPYC).", "rev-vdW-DF2 single points on 3 structures in the DFT code, with a search for lower electronic states (73 atoms): 1,063 s on 16 vCPUs (AMD EPYC).", "optB88-vdW single points on 3 structures in the DFT code, with a search for lower electronic states (73 atoms): 3,127 s on 16 vCPUs (Intel Xeon).", "RPBE single points on 3 structures in the DFT code, with a search for lower electronic states (73 atoms): 905 s on 16 vCPUs (AMD EPYC).", "r²SCAN+rVV10 force constants by finite differences in the DFT code (73 atoms): 2,151 s on 32 vCPUs (AMD EPYC).", "r²SCAN+rVV10 force constants by finite differences in the DFT code, 3 runs (68 to 73 atoms): 262 to 4,624 s each on 16 vCPUs (AMD EPYC, Intel Xeon).", "r²SCAN+rVV10 force constants by finite differences in the DFT code (5 atoms): 143 s on 8 vCPUs (AMD EPYC).", "rev-vdW-DF2 single point, with a search for lower electronic states (73 atoms): 229 s on 32 vCPUs (AMD EPYC).", "optB88-vdW single point, with a search for lower electronic states (73 atoms): 534 s on 32 vCPUs (Intel Xeon).", "RPBE single point, with a search for lower electronic states (73 atoms): 510 s on 32 vCPUs (Intel Xeon)."]}